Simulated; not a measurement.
{"formula": "Y2Pt3AuAl4", "space_group": "P-4m2", "property": "optical response and colour of a metal", "method": {"name": "r²SCAN", "program": "dft", "known_error": "In our tests on 21 metals, its reflectance near 633 nm missed the measured one by 4 percentage points in the median, but by 19 to 28 in copper, TiN and AuAl₂, and in an earlier test by 38 in VN."}, "notes": ["The spectrum is that of independent particles, without local fields or spin–orbit coupling. The free electrons' damping isn't calculated, but taken as 0.1 eV. The transitions between bands are smeared by 0.1 eV, and their lifetimes, which would smooth peaks and dips, are left out.", "A reflectance is a flat surface's at normal incidence, and the colour is that of its mirror reflection in daylight. They and ε are means over polarisations. The film is free-standing and has that mean ε, and the sunlight is AM1.5G. The sphere is far smaller than the wavelength, and a value for a range is a mean over photon energy.", "The lowest plasmon is taken as the first energy at which ε₁ rises through zero with an ε₂ under 2, or under 5 if that zero is sharp. The strongest peak of energy loss can lie far higher. Over 8 eV ε₁ often grazes zero, so the plasmon can be many eV wide, and another zero could have counted. Its energy hasn't been tested against measurement."], "structure": {"cell": {"a": 4.243, "c": 10.339}, "sites": [["Y", "2g", 0, 0.5, 0.2557], ["Pt", "1a", 0, 0, 0], ["Pt", "2g", 0, 0.5, 0.6326], ["Au", "1b", 0.5, 0.5, 0], ["Al", "1c", 0.5, 0.5, 0.5], ["Al", "1d", 0, 0, 0.5], ["Al", "2g", 0, 0.5, 0.8667]], "relaxed_in": "r²SCAN", "starting_structure": "a calculated one from the Alexandria database"}, "values": {"unscreened_plasma_energy_of_free_electrons_eV": 4.99, "least_unscreened_plasma_energy_over_polarisations_eV": 3.36, "polarisation_of_plasmon_and_onset": "across c", "lowest_plasmon_eV": 14.91, "interband_onset_eV": null, "reflectance_percent": {"450 nm": 53, "550 nm": 62, "633 nm": 63, "650 nm": 64}, "permittivity_at_633_nm": {"ε1": -9.3, "ε2": 14}, "interband_ε2": {"0.5 eV": 101, "0.75 eV": 47, "1 eV": 32, "1.25 eV": 19, "1.5 eV": 18, "2 eV": 13, "3 eV": 5.0, "5 eV": 7.5}, "plasmonic_quality_−ε1/ε2_at_633_nm": 0.67, "colour_CIELAB": {"L*": 82, "a*": 0, "b*": 9, "C*": 9}, "sunlight_absorbed_by_an_opaque_piece_percent": 34, "daylight_through_a_10_nm_film_percent": 36, "width_of_hyperbolic_range_eV": 0.0, "absorption_of_a_small_sphere_in_water_um2_per_um3": {"400 to 700 nm": 30, "700 to 1350 nm": 5.1}, "mean_interband_ε2_from_800_to_2500_nm": 37}, "ground_state": {"method": "r²SCAN", "program": "dft", "energy_above_hull_meV_per_atom": 37, "magnetic_order": "none"}, "notes_on_the_results": {"notes": ["The free electrons' plasma energy is 4.99 eV (5.6 across c and 3.4 along c). The plasmon is given for light polarised across c, where the crystal conducts best. That polarisation's ε₁ first rises through zero at 3.24 eV, but with an ε₂ of 4.8 that is too damped to count as a plasmon. With such a loss a zero counts only if its width is under a fifth of its energy, and this one's width is 0.88 eV. The lowest zero that is sharp, or has little loss, is the plasmon at 14.91 eV.", "Up to 8 eV, the mean ε₂ of the transitions between bands has a local peak of 9.4 at 4.2 eV. For light polarised across c, the ε₂ of the transitions between bands is already over 1 at 0.3 eV, the lowest energy that is looked at, so no onset is given. A clear window, in which it stays under 1 just above the plasmon, is looked for only where the plasmon lies under 5 eV.", "At 633 nm, by axis, ε is −6.6 + 12i across c and −15 + 17i along c. Depending on the polarisation, it reflects 59% across c and 71% along c, a contrast of 12 points.", "Between 0.5 and 5 eV, a small sphere of it in water absorbs with its most prominent peak at 3.00 eV, where its cross-section for each volume is 52 μm² per μm³ and ε is −2.7 + 5.5i for the polarisation that absorbs most. By 5 eV that cross-section has risen further, to 65. The sphere's plasmon needs ε₁ near −3.5 and a small ε₂.", "From 2.97 eV to 3.23 eV, ε₁ is negative for one polarisation and positive for another, and that is the widest of several such stretches. But to count as hyperbolic it has to be larger in size than ε₂ in both, and no such range is 0.05 eV wide. Within that stretch it comes nearest at 3.08 eV, where ε is −1.7 + 5.1i across c and 1.5 + 4.6i along c."]}, "run_times": {"this_property": ["r²SCAN single point with independent-particle optics (10 atoms, 294 k-points, 147-point k-mesh for the optics, 138 bands, k·p interpolation between the k-points): 75 s on 4 vCPUs (AMD EPYC)."]}}